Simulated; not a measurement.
{"formula": "C10H16MnO9S", "space_group": "P2_1", "property": "Bader charges", "method": {"name": "r²SCAN+rVV10, with Bader's analysis of the density", "program": "our DFT code", "known_error": "In our tests on over 100 crystals, our DFT code's and VASP's mean charges of an element differed by 0.01 e in the median, and by about 0.3 e at most, in perchlorates, where our DFT code's match a calculation with all the electrons."}, "notes": ["Sites are numbered by element in the order of the structure's list, and are given only where an element's atoms differ by 0.05 e or more.", "A Bader charge is not an oxidation state: in a salt it's usually smaller, and in an alloy it also counts how the atoms share the space.", "Our own script averages the atoms' charges, and gives any maximum of the density on a bond between two like atoms of a non-metal or metalloid to those atoms.", "The remaining notes are on the crystal's structure and ground state.", "Without a U, the gap in r²SCAN+rVV10 of a compound with moments on an open d shell can be several times too narrow.", "r²SCAN+rVV10 can choose the wrong magnetic order, or give one to a crystal that really has none."], "caution": "The crystal's structure or ground state is in some doubt; see the notes after the results.", "structure": {"cell": {"a": 5.008, "b": 11.23, "c": 11.917, "beta": 95.19}, "sites": [["Mn", "2a", 0.0706, 0.0018, 0.4079], ["H", "2a", 0.0543, 0.3087, 0.8605], ["H", "2a", 0.0779, 0.445, 0.3844], ["H", "2a", 0.1469, 0.5835, 0.404], ["H", "2a", 0.1424, 0.4371, 0.1106], ["H", "2a", 0.2447, 0.8568, 0.9982], ["H", "2a", 0.2518, 0.2152, 0.4132], ["H", "2a", 0.295, 0.8787, 0.8137], ["H", "2a", 0.3683, 0.0382, 0.2277], ["H", "2a", 0.3635, 0.8206, 0.4719], ["H", "2a", 0.4174, 0.2195, 0.7979], ["H", "2a", 0.4117, 0.1258, 0.6779], ["H", "2a", 0.4297, 0.4868, 0.959], ["H", "2a", 0.4833, 0.9243, 0.2897], ["H", "2a", 0.5154, 0.8411, 0.7134], ["H", "2a", 0.5134, 0.1389, 0.4193], ["H", "2a", 0.4583, 0.4296, 0.4783], ["C", "2a", 0.0212, 0.6183, 0.1344], ["C", "2a", 0.0493, 0.7366, 0.1018], ["C", "2a", 0.1067, 0.2588, 0.6648], ["C", "2a", 0.1561, 0.7406, 0.6985], ["C", "2a", 0.1624, 0.5288, 0.0838], ["C", "2a", 0.221, 0.7642, 0.0205], ["C", "2a", 0.2866, 0.1718, 0.7346], ["C", "2a", 0.326, 0.5571, 0.9999], ["C", "2a", 0.3583, 0.6755, 0.9677], ["C", "2a", 0.3776, 0.8039, 0.7702], ["O", "2a", 0.0545, 0.2986, 0.3274], ["O", "2a", 0.1185, 0.7244, 0.3762], ["O", "2a", 0.1373, 0.082, 0.7851], ["O", "2a", 0.1536, 0.5032, 0.44], ["O", "2a", 0.2003, 0.3627, 0.6528], ["O", "2a", 0.1968, 0.635, 0.6658], ["O", "2a", 0.3149, 0.9656, 0.2656], ["O", "2a", 0.3496, 0.1504, 0.4568], ["O", "2a", 0.3601, 0.8959, 0.5123], ["S", "2a", 0.4149, 0.2122, 0.1328]], "relaxed_in": "r²SCAN+rVV10", "starting_structure": "a measured one from the Crystallography Open Database"}, "values": {"mean_charges_e": {"Mn": 1.58, "H": 0.36, "C": 0.41, "O": -1.27, "S": 0.06}, "charges_of_unlike_sites_e": {"H1": 0.07, "H2": 0.64, "H3": 0.65, "H4": 0.08, "H5": 0.05, "H6": 0.63, "H7": 0.09, "H8": 0.6, "H9": 0.63, "H10": 0.07, "H11": 0.1, "H12": 0.05, "H13": 0.63, "H14": 0.12, "H15": 0.62, "H16": 0.64, "C1": 0.5, "C2": -0.01, "C3": 1.73, "C4": 1.73, "C5": -0.02, "C6": -0.01, "C7": 0.46, "C8": -0.01, "C9": -0.16, "C10": -0.13, "O1": -1.27, "O2": -1.27, "O3": -1.16, "O4": -1.29, "O5": -1.3, "O6": -1.31, "O7": -1.26, "O8": -1.27, "O9": -1.27}, "mean_basin_volumes_Å3": {"Mn": 10.3, "H": 4.0, "C": 9.0, "O": 15.9, "S": 24.1}}, "ground_state": {"method": "r²SCAN+rVV10", "program": "our DFT code", "energy_above_hull_meV_per_atom": 142, "magnetic_order": "antiferromagnetic", "kind_of_order_is_decided_in_this_method": false}, "notes_on_the_results": {"notes": ["The remaining notes are on the crystal's structure and ground state.", "Its volume ends 6% smaller than in the measured structure from which it began. The calculation leaves out thermal and zero-point expansion.", "The magnetic order is undecided, since the lowest states are too close to rank with confidence.", "The gap depends on the order: in r²SCAN+rVV10 and on the same k-points, another state, with a net moment of 5.0 μB per formula unit, has a gap that is 0.06 eV narrower."]}, "run_times": {"this_property": ["Our DFT code, r²SCAN+rVV10 single point with Bader charges (74 atoms, 72 k-points, spin-polarised): 4.9 min on 16 vCPUs (AMD EPYC)."]}}